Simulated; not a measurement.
{"formula": "BiIn2Te4", "space_group": "I4/m", "property": "electric field gradients and quadrupole couplings", "method": {"name": "r²SCAN+rVV10", "program": "dft", "known_error": "In our tests on 74 crystals, none a known magnet or with a U, 83 quadrupole couplings lay typically 10% from the measured ones, but small ones can be far off, and in four salts with nearly degenerate d orbitals Fe's Mössbauer splittings were mostly 1.6 to 3 times too large."}, "notes": ["The gradients are for atoms at rest. Vzz is the tensor's principal value of largest size. A coupling is the size of eQVzz/h, for the isotope's tabulated quadrupole moment Q (Stone, IAEA, INDC(NDS)-0833, 2021, and for Bi arXiv:2503.19488). The gradients are calculated with harder PAW data than usual, which can change the gradients at elements other than Bi by about a tenth.", "Spin–orbit coupling is left out, which can move the gradients at and beside Bi, In and Te. In our tests it moved some heavy elements' by next to nothing, and Bi's in Bi₂Se₃ by over half.", "The gradients are those of the magnetic state, whose order, uneven filling of the orbitals or slight distortion can give a site a gradient or an asymmetry that the structure's symmetry forbids. Where it makes a site's atoms differ, the largest is given. An NQR line leaves out the hyperfine field of that order, which would split it.", "The remaining notes are on the crystal's structure and ground state.", "The ground state's two gaps alone don't show whether spin–orbit coupling has inverted the bands.", "Without spin–orbit coupling, the gap in r²SCAN+rVV10 of a compound of Pb, Bi or Po can be far wider than the real one, as it is in PbTe and Bi₂Te₃.", "With spin–orbit coupling a gap in r²SCAN+rVV10 is usually too narrow, unless the bands are inverted, so it needn't be nearer the real one than the gap without.", "r²SCAN+rVV10 can choose the wrong magnetic order, or give one to a crystal that really has none."], "caution": "The crystal's structure or ground state is in some doubt; see the notes after the results.", "values": {"sites": {"Bi": {"Vzz_1e21_V_per_m2": -57.5, "asymmetry": 0.0, "Vzz_axis": "along c", "isotope": "209Bi", "quadrupole_coupling_size_MHz": 587, "highest_NQR_line_MHz": 97.9}, "In": {"Vzz_1e21_V_per_m2": -2.5, "asymmetry": 0.02, "isotope": "115In", "quadrupole_coupling_size_MHz": 46.7, "highest_NQR_line_MHz": 7.79}, "Te": {"Vzz_1e21_V_per_m2": -18.4, "asymmetry": 0.49}}}, "structure": {"cell": {"a": 8.307, "c": 7.254}, "sites": [["Bi", "2a", 0, 0, 0], ["In", "4d", 0, 0.5, 0.25], ["Te", "8h", 0.1948, 0.327, 0]], "relaxed_in": "r²SCAN+rVV10", "starting_structure": "a calculated one from the Alexandria database"}, "ground_state": {"method": "r²SCAN+rVV10", "program": "dft", "energy_above_hull_meV_per_atom": 78, "magnetic_order": "antiferromagnetic"}, "notes_on_the_results": {"notes": ["By Löwdin's projections, Bi's p orbital along the axis of Vzz holds 1.04 electrons, and the two across it 0.81 each on average. These counts move charge from anions to cations, so they compare only between sites with like neighbours, and to about 0.03 electron. In our tests such counts followed large changes of a gradient, but not always those of about 10%.", "The remaining notes are on the crystal's structure and ground state.", "The crystal lies 78 meV per atom above another structure of this formula, one built by analogy with a form of BiGa₂Se₄, in space group P4/nnc.", "A non-collinear magnetic order, of which none was calculated, is likely to be lower."]}, "run_times": {"this_property": ["r²SCAN+rVV10 single point with electric field gradients (14 atoms, 108 k-points, spin-polarised, 800 eV cutoff): 1.9 min on 16 vCPUs (AMD EPYC).", "r²SCAN+rVV10 single point (14 atoms, 108 k-points, spin-polarised): 68 s on 16 vCPUs (AMD EPYC).", "Together these used 48 vCPU-minutes."]}}